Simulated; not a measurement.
{"formula": "CsTh2(PO4)3", "space_group": "C2/c", "property": "refractive index and optical absorption", "method": {"name": "r²SCAN by independent particles, moved to HSE06's gap, without excitons, local fields, phonons or spin–orbit coupling", "program": "dft", "known_error": "In our tests on 54 crystals with direct gaps over 1.2 eV, it missed the refractive index measured below the gap by 3% on average, while Abbe numbers were about a quarter too high, and absorption near the edge was often only half the measured."}, "notes": ["The onsets share the error of HSE06's gap. In our tests on 19 crystals other than halides to which it gave over 6 eV, HSE06 missed the measured gap, mostly an edge of absorption, by 0.65 eV on average, and was usually too narrow.", "The remaining notes are on the crystal's structure and ground state.", "The gap in r²SCAN is typically 20 to 30% too narrow, by our tests."], "structure": {"cell": {"a": 17.996, "b": 6.992, "c": 8.189, "beta": 103.22}, "sites": [["Cs", "4e", 0, 0.0879, 0.25], ["Th", "8f", 0.155, 0.4065, 0.0318], ["P", "4e", 0, 0.5889, 0.25], ["P", "8f", 0.1929, 0.0918, 0.6791], ["O", "8f", 0.0275, 0.2937, 0.9108], ["O", "8f", 0.0718, 0.4694, 0.2428], ["O", "8f", 0.1473, 0.0931, 0.1445], ["O", "8f", 0.156, 0.2563, 0.5681], ["O", "8f", 0.2044, 0.1521, 0.8671], ["O", "8f", 0.2229, 0.4466, 0.3304]], "relaxed_in": "r²SCAN", "starting_structure": "a calculated one from the Materials Project"}, "values": {"refractive_index_at_long_wavelengths": 1.74, "electronic_permittivity": 3.01, "refractive_index_at_589_nm": 1.75, "refractive_index_at_589_nm_by_polarisation": {"at 29° from c": 1.73, "along b": 1.76, "at 42° from a": 1.77}, "birefringence_at_long_wavelengths": 0.041, "birefringence_at_589_nm": 0.042, "abbe_number": 69, "onset_of_direct_absorption_at_1_per_μm_eV": 7.05, "onset_above_band_gap_eV": 0.15, "onset_of_direct_absorption_at_10_per_μm_eV": 7.32, "direct_absorption_at_589_nm_per_μm": 0, "efficiency_of_an_ideal_solar_cell_0.5_μm_thick_by_direct_absorption_percent": 0.0}, "ground_state": {"method": "r²SCAN", "program": "dft", "energy_above_hull_meV_per_atom": 0, "magnetic_order": "none"}, "notes_on_the_results": {"notes": ["Every transition is moved up by 1.67 eV, which makes the least direct gap 6.93 eV, as in HSE06. The band gap in HSE06 is 6.90 eV, and without phonons nothing is absorbed between the two.", "The transition across r²SCAN's least direct gap, at Γ, is forbidden or nearly so: its Kane energy 2|p|²/m is under 0.01 eV. The first transition at that point whose mean Kane energy is 1 eV or more lies 2.36 eV higher.", "The polarisations' onsets lie close together: their spread, from where one reaches 1 per μm to where all do, is 0.04 eV.", "Up to 14 eV, the mean ε₂, smoothed, has peaks of 1.8 at 7.7 eV and 4.0 at 11.7 eV."]}, "run_times": {"this_property": ["HSE06 single point with band energies (36 atoms, 15 k-points, bands at 8 k-points): 61 s on 16 vCPUs (AMD EPYC).", "r²SCAN single point with independent-particle optics, 2 runs (36 atoms, 48 k-points): 23 s (1 k-point for the optics, 116 empty bands) and 7.9 min (156 empty bands) on 16 vCPUs (AMD EPYC).", "Together these used 2.5 vCPU-hours."]}}